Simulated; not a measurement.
{"material": "amorphous B₀.₉Al₀.₁O₁.₅ on monolayer WS₂", "family": "amorphous insulators on monolayer channels", "design": {"channel": "WS2", "host": "B", "guest": "Al", "share": 0.1, "nitrogen": 0}, "what": "one periodic stack of amorphous B₀.₉Al₀.₁O₁.₅ and monolayer WS₂, with two interfaces", "formula": "Al6W12B52H8O91S24", "method": "A stack is periodic, with one perfect trigonal prismatic sheet of 12 formula units between the two faces of a film of the insulator. The film was melted and quenched alone by the learned potential PET-MAD, with every mass set to 25 u, and four hydrogens on each face, which extra anions balance (two H₂O in an oxide). Restraints kept it within 21 Å, the anions apart, and each hydrogen on an anion near its face. That potential, with D3's dispersion, laid the sheet on the film and set the stack's height. Then r²SCAN+rVV10 relaxed its atoms for up to about eight steps at Γ, and r²SCAN at one other k-point lined up the sheet and the film's middle by the potentials at their atoms. The insulator's edges are medians over 6 cells of the glass alone, which PET-MAD quenched and r²SCAN relaxed. They are from PBE0 with 1/ε∞ of exact exchange, in one snapshot of PET-MAD's zero-point and 300 K vibrations. The sheet is cut from the 2H crystal, as r²SCAN+rVV10 relaxes that. Its edges are the free sheet's in HSE06, each moved as spin–orbit coupling moves r²SCAN's. The code is our DFT code, but for the crystal, the spin–orbit shifts and the glass's ε∞, which are VASP's. VASP is version 6.6.1, in our patched build r9 for the channel, and its unpatched build for the permittivity. Stacks and cells of the glass are tested by their structures, with limits of our own, and those that fail are left out of the means. A stack fails if its film flew apart in the melt, if its film is polarised, if it holds a molecule of N₂, or if it partly crystallised. A cell of the glass fails for either of the last two reasons, and also counts as partly crystallised if neighbouring cations' bond-order vectors q₆ overlap by over 0.5 on average. One with a bond between two anions is also run in r²SCAN on 2×2×2 k-points, and fails unless it has a gap of at least 0.5 eV there. Any that fail several tests are counted under only one. The method's own check against measurements was made without these tests. A film counts as polarised if its ions' formal charges, such as −2 for O, add up to a dipole of over 15 e Å, or if its potential varies by over 1 eV with depth. That potential is r²SCAN's at the atoms, less the bulk glass's, averaged over each of six layers 3 Å deep, and without the part that the two surfaces share in the median of this design's films. In 1 of the 6 cells of the glass that count, the conduction edge passes over a different number of empty levels in the snapshot than at rest, so its shift with the vibrations is partly a change of level.", "check_against_measurements": {"summary": "This method failed its check, against 20 barriers for holes by photoemission on MoS₂ and WS₂ of one or more layers. A change of insulator was 1.31 eV off (root mean square), where 0.5 was allowed and predicting no change gives 1.28. The values were 1.0 eV off, and the worst, one each of TiO₂ and ZnO, 2.5 eV. Three changes of channel on silica were 0.95 eV off, against 0.57. Six conduction edges by internal photoemission were from 0.4 eV too low to 1.4 eV too high. These figures are from before hydrogen was tethered to the anions in the melt. The channel's gap, which the barrier for electrons subtracts, is unchecked, as are the density, the permittivity and the bonds.", "properties": {}}, "caveats": ["A stack has a gap if r²SCAN gives it over 0.3 eV at its one k-point. The others are averaged in, and the mean is unsound if they are the majority.", "By our own rule, a cell is partly crystallised if its cations' strongest Bragg peak is over half a perfect crystal's. Glassy ones have 0.15 to 0.4 of it, and some lie between.", "The hybrid's gaps of these glasses can miss those of real films by about 2 eV either way. Silica's is 9.9 eV against a measured 8.9 (Afanas'ev and Stesmans, 2000).", "The quick quench leaves defects in some films, such as molecules of water, or silicon with under four anions."], "caution": "Some of these results are doubtful; see the notes after them.", "this_stack": {"electron_barrier_ev": 2.828, "hole_barrier_ev": 5.114, "r2scan_gap_at_one_k_point_ev": 2.48}, "mean_of_all_stacks": {"electron_barrier_ev": 3.262, "hole_barrier_ev": 4.68, "percent_with_a_gap": 100.0}, "stacks_in_the_mean": "7 of 16", "partly_crystallised": false, "strongest_bragg_peak_of_the_cations": 0.173, "closest_pair_across_without_hydrogen": {"atoms": "S–O", "angstrom": 3.05}, "hydrogens_on_no_anion": 0, "oxygens_with_two_or_more_hydrogens": 0, "quench_ps": 14.7, "structure_from_learned_potential": {"lattice_angstrom": [[10.97, 0.0, 0.0], [-5.485, 9.5, 0.0], [0.0, 0.0, 28.103]], "sites_fractional": [["W", 0.1716, 0.6884, 0.0562], ["S", 0.838, 0.3552, 0.0013], ["S", 0.8381, 0.3539, 0.1123], ["W", 0.3385, 0.0209, 0.0559], ["S", 0.004, 0.6868, 0.0016], ["S", 0.0051, 0.6882, 0.1123], ["W", 0.1717, 0.1877, 0.0561], ["S", 0.8389, 0.8542, 0.0005], ["S", 0.8377, 0.8543, 0.1116], ["W", 0.3385, 0.5214, 0.0552], ["S", 0.0051, 0.1882, 0.0013], ["S", 0.005, 0.187, 0.1118], ["W", 0.5049, 0.8541, 0.0559], ["S", 0.1698, 0.5206, 0.0004], ["S", 0.1724, 0.5219, 0.1108], ["W", 0.5051, 0.3542, 0.0559], ["S", 0.171, 0.0204, 0.0007], ["S", 0.1721, 0.0216, 0.1113], ["W", 0.6714, 0.6873, 0.0559], ["S", 0.3377, 0.3536, 0.0], ["S", 0.3385, 0.3559, 0.1109], ["W", 0.838, 0.0207, 0.0561], ["S", 0.5055, 0.6881, 0.9999], ["S", 0.5045, 0.6869, 0.1111], ["W", 0.6711, 0.1873, 0.0564], ["S", 0.3379, 0.8539, 0.0003], ["S", 0.3384, 0.8546, 0.1118], ["W", 0.8375, 0.5206, 0.0569], ["S", 0.505, 0.1872, 0.0004], ["S", 0.504, 0.1877, 0.1118], ["W", 0.0046, 0.854, 0.0564], ["S", 0.6725, 0.521, 0.0006], ["S", 0.6706, 0.5213, 0.1119], ["W", 0.0041, 0.3537, 0.0564], ["S", 0.6722, 0.0215, 0.0004], ["S", 0.6715, 0.0203, 0.1117], ["O", 0.8941, 0.5998, 0.9], ["O", 0.0014, 0.4107, 0.3439], ["B", 0.7134, 0.9334, 0.7243], ["Al", 0.2564, 0.9025, 0.2939], ["O", 0.7348, 0.9596, 0.6769], ["O", 0.6628, 0.6677, 0.2193], ["B", 0.2032, 0.3962, 0.4537], ["B", 0.8693, 0.3974, 0.69], ["B", 0.2444, 0.8481, 0.8718], ["B", 0.4083, 0.6057, 0.646], ["B", 0.1072, 0.0882, 0.6602], ["O", 0.1986, 0.7417, 0.5494], ["O", 0.9066, 0.7989, 0.2191], ["B", 0.2309, 0.8725, 0.638], ["O", 0.4908, 0.7352, 0.2249], ["O", 0.7484, 0.8539, 0.751], ["O", 0.714, 0.8482, 0.8767], ["O", 0.3517, 0.8358, 0.247], ["O", 0.4859, 0.1116, 0.7201], ["O", 0.451, 0.8948, 0.5425], ["O", 0.2381, 0.5275, 0.7996], ["B", 0.7332, 0.5565, 0.4847], ["O", 0.9422, 0.2994, 0.906], ["B", 0.8916, 0.4638, 0.4613], ["O", 0.9723, 0.0257, 0.6766], ["O", 0.7563, 0.3856, 0.2999], ["O", 0.1516, 0.3322, 0.4113], ["B", 0.1844, 0.9974, 0.3836], ["B", 0.456, 0.4194, 0.2818], ["B", 0.6875, 0.3005, 0.339], ["O", 0.343, 0.0751, 0.2607], ["O", 0.756, 0.0859, 0.8769], ["B", 0.8493, 0.9779, 0.6517], ["O", 0.4684, 0.0172, 0.433], ["O", 0.627, 0.85, 0.566], ["O", 0.4493, 0.1537, 0.6399], ["O", 0.8372, 0.9142, 0.5223], ["B", 0.3928, 0.0828, 0.4395], ["O", 0.7711, 0.3178, 0.3779], ["O", 0.3352, 0.1639, 0.5674], ["O", 0.7298, 0.3632, 0.8727], ["O", 0.8661, 0.3688, 0.4966], ["Al", 0.2564, 0.6959, 0.801], ["O", 0.1184, 0.7469, 0.6285], ["O", 0.0629, 0.3052, 0.2813], ["O", 0.4118, 0.8089, 0.7683], ["O", 0.5238, 0.6684, 0.6717], ["B", 0.5624, 0.2944, 0.4875], ["O", 0.9879, 0.089, 0.4292], ["O", 0.939, 0.4405, 0.6459], ["B", 0.9029, 0.44, 0.6008], ["B", 0.4101, 0.0701, 0.6817], ["O", 0.6837, 0.248, 0.7935], ["B", 0.4506, 0.795, 0.259], ["B", 0.7691, 0.9042, 0.5644], ["O", 0.0425, 0.9401, 0.3841], ["O", 0.2143, 0.1915, 0.6835], ["B", 0.6858, 0.9484, 0.8607], ["O", 0.1525, 0.2255, 0.5701], ["B", 0.1739, 0.3322, 0.5405], ["O", 0.3141, 0.2332, 0.2125], ["O", 0.5629, 0.3939, 0.267], ["O", 0.3166, 0.8355, 0.3382], ["O", 0.1956, 0.4571, 0.5608], ["B", 0.2061, 0.1444, 0.5831], ["B", 0.5783, 0.5865, 0.6927], ["O", 0.7943, 0.3259, 0.578], ["O", 0.717, 0.6588, 0.704], ["O", 0.2843, 0.9388, 0.6786], ["O", 0.3091, 0.9802, 0.8492], ["Al", 0.9462, 0.6252, 0.7638], ["O", 0.4482, 0.2111, 0.4606], ["B", 0.5389, 0.6441, 0.2377], ["O", 0.1049, 0.5243, 0.2447], ["B", 0.5128, 0.8107, 0.5383], ["B", 0.0435, 0.2019, 0.399], ["B", 0.9697, 0.9586, 0.4208], ["O", 0.3047, 0.1706, 0.8107], ["O", 0.8814, 0.8441, 0.4468], ["B", 0.0871, 0.1319, 0.8693], ["B", 0.2733, 0.5129, 0.5996], ["B", 0.7885, 0.7538, 0.7398], ["O", 0.3341, 0.4585, 0.6313], ["O", 0.1656, 0.3132, 0.4935], ["O", 0.788, 0.2573, 0.6979], ["O", 0.8006, 0.5654, 0.2469], ["O", 0.4573, 0.6943, 0.51], ["B", 0.9151, 0.4, 0.3811], ["B", 0.8901, 0.1641, 0.8926], ["O", 0.2828, 0.3464, 0.7693], ["O", 0.1152, 0.7039, 0.7804], ["O", 0.8488, 0.958, 0.6039], ["Al", 0.3972, 0.1874, 0.3145], ["B", 0.7386, 0.3523, 0.8228], ["O", 0.2761, 0.7507, 0.8611], ["O", 0.167, 0.3722, 0.2072], ["B", 0.02, 0.3045, 0.3266], ["O", 0.1366, 0.0424, 0.617], ["O", 0.9791, 0.5608, 0.5733], ["Al", 0.313, 0.3646, 0.6992], ["B", 0.2408, 0.2493, 0.8048], ["O", 0.5791, 0.9124, 0.83], ["O", 0.2909, 0.5371, 0.4538], ["B", 0.2488, 0.4606, 0.7629], ["B", 0.2584, 0.101, 0.2298], ["B", 0.2589, 0.0686, 0.8452], ["B", 0.3233, 0.857, 0.5584], ["O", 0.6067, 0.4353, 0.4872], ["B", 0.4401, 0.8388, 0.3427], ["O", 0.2525, 0.0312, 0.3401], ["O", 0.1559, 0.0581, 0.8772], ["Al", 0.6561, 0.1683, 0.738], ["O", 0.8393, 0.5038, 0.8156], ["O", 0.5487, 0.2105, 0.3409], ["B", 0.7046, 0.4479, 0.2709], ["B", 0.3655, 0.6669, 0.4723], ["O", 0.091, 0.8087, 0.2685], ["O", 0.8882, 0.7477, 0.7641], ["O", 0.5055, 0.8595, 0.3857], ["B", 0.8205, 0.8131, 0.4905], ["O", 0.1299, 0.2283, 0.8333], ["B", 0.0415, 0.8649, 0.2369], ["O", 0.6242, 0.2415, 0.5171], ["B", 0.0952, 0.6814, 0.5844], ["O", 0.2549, 0.024, 0.4255], ["O", 0.1408, 0.822, 0.9059], ["B", 0.5369, 0.897, 0.7844], ["O", 0.3374, 0.6523, 0.616], ["O", 0.7397, 0.6745, 0.5031], ["O", 0.3616, 0.3248, 0.312], ["O", 0.2462, 0.4766, 0.7151], ["O", 0.8864, 0.4972, 0.7209], ["O", 0.9712, 0.4671, 0.4229], ["O", 0.4522, 0.5363, 0.267], ["O", 0.9742, 0.1026, 0.8965], ["O", 0.496, 0.4493, 0.6999], ["B", 0.8299, 0.5056, 0.8665], ["O", 0.1243, 0.9999, 0.2187], ["O", 0.9903, 0.189, 0.3542], ["O", 0.5064, 0.821, 0.3031], ["O", 0.8484, 0.5606, 0.464], ["O", 0.317, 0.9477, 0.5949], ["O", 0.3565, 0.7768, 0.4534], ["B", 0.1101, 0.4029, 0.2459], ["O", 0.6442, 0.9947, 0.7494], ["B", 0.4404, 0.8838, 0.4236], ["B", 0.3782, 0.1014, 0.5999], ["B", 0.763, 0.3147, 0.5309], ["B", 0.7889, 0.6748, 0.2291], ["H", 0.0554, 0.5374, 0.2708], ["H", 0.2455, 0.262, 0.2046], ["H", 0.1935, 0.4426, 0.1826], ["H", 0.307, 0.7984, 0.2167], ["H", 0.7972, 0.8874, 0.8962], ["H", 0.1267, 0.9023, 0.9085], ["H", 0.8704, 0.3257, 0.9025], ["H", 0.989, 0.685, 0.8965]]}, "structure_after_r2scan": {"lattice_angstrom": [[10.97, 0.0, 0.0], [-5.485, 9.5, 0.0], [0.0, 0.0, 28.103]], "sites_fractional": [["W", 0.2065, 0.7365, 0.0533], ["S", 0.8733, 0.4028, 0.9978], ["S", 0.8735, 0.4018, 0.1096], ["W", 0.374, 0.0694, 0.0532], ["S", 0.0385, 0.7348, 0.9984], ["S", 0.0402, 0.7365, 0.1097], ["W", 0.2073, 0.2362, 0.0533], ["S", 0.8738, 0.9021, 0.9972], ["S", 0.873, 0.9031, 0.1088], ["W", 0.374, 0.5697, 0.0528], ["S", 0.0416, 0.2368, 0.9976], ["S", 0.0396, 0.2346, 0.1089], ["W", 0.54, 0.9023, 0.0531], ["S", 0.206, 0.5695, 0.9973], ["S", 0.2076, 0.5701, 0.1085], ["W", 0.5404, 0.4028, 0.0534], ["S", 0.207, 0.0691, 0.9975], ["S", 0.2077, 0.0695, 0.1089], ["W", 0.7067, 0.7358, 0.0531], ["S", 0.374, 0.4025, 0.9972], ["S", 0.3739, 0.4039, 0.109], ["W", 0.8736, 0.0693, 0.0529], ["S", 0.5405, 0.7362, 0.9969], ["S", 0.5401, 0.7358, 0.1087], ["W", 0.707, 0.2359, 0.0534], ["S", 0.373, 0.9023, 0.9973], ["S", 0.3737, 0.9027, 0.1093], ["W", 0.873, 0.5688, 0.0539], ["S", 0.5406, 0.2362, 0.9975], ["S", 0.5402, 0.2361, 0.1093], ["W", 0.0401, 0.9026, 0.0535], ["S", 0.7074, 0.5689, 0.9975], ["S", 0.7064, 0.5697, 0.1095], ["W", 0.0398, 0.4021, 0.0533], ["S", 0.7062, 0.0693, 0.9973], ["S", 0.707, 0.0687, 0.109], ["O", 0.9031, 0.5786, 0.8994], ["O", 0.9688, 0.4056, 0.342], ["B", 0.7321, 0.9221, 0.727], ["Al", 0.2171, 0.9151, 0.2921], ["O", 0.7489, 0.9475, 0.6794], ["O", 0.623, 0.6864, 0.2193], ["B", 0.2003, 0.4006, 0.4552], ["B", 0.8551, 0.3639, 0.691], ["B", 0.2546, 0.8419, 0.8664], ["B", 0.3792, 0.5725, 0.6713], ["B", 0.1204, 0.0681, 0.6617], ["O", 0.2152, 0.7056, 0.5567], ["O", 0.866, 0.8161, 0.2184], ["B", 0.2257, 0.8449, 0.6407], ["O", 0.438, 0.7352, 0.2238], ["O", 0.7772, 0.8484, 0.7524], ["O", 0.7405, 0.807, 0.8765], ["O", 0.3155, 0.854, 0.2461], ["O", 0.4775, 0.0785, 0.725], ["O", 0.4686, 0.8605, 0.5598], ["O", 0.2777, 0.526, 0.7942], ["B", 0.7198, 0.5448, 0.4856], ["O", 0.9072, 0.2533, 0.9006], ["B", 0.8725, 0.4469, 0.4624], ["O", 0.9864, 0.0122, 0.6785], ["O", 0.7271, 0.4082, 0.3024], ["O", 0.141, 0.339, 0.4129], ["B", 0.1649, 0.0084, 0.3825], ["B", 0.42, 0.429, 0.2828], ["B", 0.6582, 0.3111, 0.3387], ["O", 0.3043, 0.0891, 0.2585], ["O", 0.7567, 0.0331, 0.8646], ["B", 0.8618, 0.9634, 0.654], ["O", 0.4293, 0.9997, 0.4331], ["O", 0.6332, 0.7911, 0.5735], ["O", 0.4528, 0.1215, 0.644], ["O", 0.8365, 0.9031, 0.5246], ["B", 0.3686, 0.079, 0.4403], ["O", 0.7412, 0.3218, 0.3772], ["O", 0.3499, 0.1403, 0.5704], ["O", 0.722, 0.3432, 0.8735], ["O", 0.8485, 0.3552, 0.4985], ["Al", 0.2672, 0.6825, 0.798], ["O", 0.1138, 0.7193, 0.6306], ["O", 0.0507, 0.3151, 0.2812], ["O", 0.4193, 0.8023, 0.7662], ["O", 0.5214, 0.6492, 0.6787], ["B", 0.5472, 0.2799, 0.4921], ["O", 0.973, 0.0952, 0.4297], ["O", 0.9307, 0.4088, 0.6479], ["B", 0.8986, 0.4131, 0.6025], ["B", 0.405, 0.0383, 0.6858], ["O", 0.6786, 0.2232, 0.7959], ["B", 0.3962, 0.7917, 0.2584], ["B", 0.7746, 0.8781, 0.5688], ["O", 0.0221, 0.9441, 0.3839], ["O", 0.2308, 0.1627, 0.6868], ["B", 0.6991, 0.8913, 0.8551], ["O", 0.1688, 0.2009, 0.5637], ["B", 0.1916, 0.3204, 0.541], ["O", 0.2766, 0.2523, 0.213], ["O", 0.5253, 0.3978, 0.2684], ["O", 0.2565, 0.8303, 0.337], ["O", 0.2158, 0.436, 0.5669], ["B", 0.2199, 0.1247, 0.5828], ["B", 0.595, 0.5812, 0.6923], ["O", 0.7809, 0.3074, 0.5802], ["O", 0.7374, 0.6641, 0.6987], ["O", 0.2756, 0.9105, 0.6818], ["O", 0.3285, 0.9772, 0.8453], ["Al", 0.943, 0.5909, 0.7637], ["O", 0.4323, 0.2028, 0.4647], ["B", 0.4953, 0.6518, 0.2368], ["O", 0.0902, 0.5449, 0.2564], ["B", 0.5182, 0.7686, 0.5488], ["B", 0.0325, 0.21, 0.3999], ["B", 0.9491, 0.9632, 0.4201], ["O", 0.3296, 0.1706, 0.8062], ["O", 0.8544, 0.8462, 0.4442], ["B", 0.1043, 0.1283, 0.8624], ["B", 0.2835, 0.4763, 0.6097], ["B", 0.8072, 0.743, 0.7382], ["O", 0.3406, 0.4101, 0.6341], ["O", 0.1784, 0.3158, 0.4934], ["O", 0.7768, 0.2237, 0.6992], ["O", 0.7597, 0.5876, 0.2512], ["O", 0.4515, 0.6631, 0.5165], ["B", 0.8852, 0.3922, 0.3804], ["B", 0.8831, 0.1282, 0.8838], ["O", 0.3038, 0.338, 0.7614], ["O", 0.1146, 0.6584, 0.7754], ["O", 0.8601, 0.9439, 0.6062], ["Al", 0.3728, 0.2029, 0.3115], ["B", 0.7336, 0.3303, 0.8241], ["O", 0.286, 0.7432, 0.8567], ["O", 0.1424, 0.4041, 0.2067], ["B", 0.003, 0.3084, 0.3262], ["O", 0.1449, 0.0263, 0.6173], ["O", 0.9868, 0.5298, 0.5751], ["Al", 0.3481, 0.3386, 0.6922], ["B", 0.2609, 0.2433, 0.7988], ["O", 0.5878, 0.83, 0.8246], ["O", 0.2788, 0.5436, 0.4556], ["B", 0.2904, 0.4613, 0.7579], ["B", 0.2195, 0.118, 0.2284], ["B", 0.2816, 0.0685, 0.8413], ["B", 0.3355, 0.8235, 0.5677], ["O", 0.5974, 0.4226, 0.4933], ["B", 0.3695, 0.8158, 0.3429], ["O", 0.231, 0.0474, 0.3393], ["O", 0.1785, 0.0606, 0.8722], ["Al", 0.6498, 0.1396, 0.7415], ["O", 0.8387, 0.479, 0.8163], ["O", 0.5203, 0.2169, 0.339], ["B", 0.6694, 0.4649, 0.2732], ["B", 0.3654, 0.661, 0.4802], ["O", 0.0499, 0.8298, 0.2684], ["O", 0.8962, 0.7215, 0.7634], ["O", 0.4237, 0.8143, 0.3866], ["B", 0.8068, 0.8065, 0.4892], ["O", 0.1484, 0.2237, 0.8255], ["B", 0.0015, 0.8837, 0.2357], ["O", 0.6082, 0.2222, 0.5197], ["B", 0.1025, 0.6484, 0.5884], ["O", 0.2355, 0.0375, 0.4245], ["O", 0.1418, 0.8129, 0.8962], ["B", 0.5467, 0.8641, 0.7838], ["O", 0.3109, 0.5991, 0.6332], ["O", 0.7272, 0.6667, 0.4999], ["O", 0.3301, 0.3366, 0.3144], ["O", 0.2938, 0.4832, 0.7085], ["O", 0.8666, 0.4626, 0.7213], ["O", 0.946, 0.4437, 0.4233], ["O", 0.4151, 0.5435, 0.2669], ["O", 0.9883, 0.0936, 0.8881], ["O", 0.529, 0.4403, 0.6991], ["B", 0.8306, 0.4833, 0.8674], ["O", 0.0856, 0.0177, 0.2165], ["O", 0.9804, 0.1974, 0.355], ["O", 0.4382, 0.7987, 0.3041], ["O", 0.8331, 0.5469, 0.4644], ["O", 0.3155, 0.9184, 0.5984], ["O", 0.375, 0.7873, 0.4689], ["B", 0.0929, 0.4235, 0.2491], ["O", 0.6569, 0.975, 0.753], ["B", 0.404, 0.865, 0.4284], ["B", 0.3855, 0.0726, 0.6033], ["B", 0.7475, 0.2976, 0.5332], ["B", 0.7487, 0.6938, 0.23], ["H", 0.0412, 0.5429, 0.2852], ["H", 0.2103, 0.282, 0.2029], ["H", 0.167, 0.4801, 0.1844], ["H", 0.2935, 0.8473, 0.2125], ["H", 0.8178, 0.8565, 0.8982], ["H", 0.1311, 0.8952, 0.8999], ["H", 0.8248, 0.2645, 0.8982], ["H", 0.993, 0.6672, 0.8927]]}, "definitions": "The barrier for holes is the channel's valence edge less the insulator's, and that for electrons is the insulator's conduction edge less the channel's. By our own rule, the glass's valence edge passes over one filled level for every 20 anions, which in oxides usually puts it 0.2 to 0.7 eV under the highest, and with nitrogen can put it further. Its conduction edge passes over up to as many empty levels that are spread over fewer than ten atoms.", "notes_on_the_results": {"caveats": ["The barriers rest on the dipoles of the film's faces, which the potential and the assumed amount of hydrogen set, and the standard errors leave that out. The potential feels no long-range field, and nothing keeps a film unpolarised. So a stack's barriers are for the film's middle, between faces whose own can differ by up to 1 eV in the stacks that count. An insulator that is grown on a sheet may meet it quite differently, and its screening of the sheet's gap isn't included."]}, "run_times": ["r²SCAN and HSE06 on the channel in our DFT code, 2 runs (3 to 12 atoms): 22 to 28 s each on 16 vCPUs (AMD EPYC, Intel Xeon).", "melt, quench and vibrations of the glass with PET-MAD, 6 runs (130 atoms): 1,109 to 1,446 s each on 4 vCPUs (Intel Xeon).", "r²SCAN relaxation of the glass in our DFT code, 6 runs (130 atoms): 233 to 2,054 s each on 16 vCPUs (AMD EPYC, Intel Xeon).", "levels of the glass in our DFT code, once with HSE06 and twice with dielectric-dependent PBE0, 6 runs (130 atoms): 219 to 491 s each on 16 vCPUs (AMD EPYC, Intel Xeon).", "melt and quench of the film with PET-MAD, 16 runs (157 atoms): 1,131 to 3,409 s each on 4 vCPUs (AMD EPYC, Intel Xeon).", "relaxation of the sheet on the film with PET-MAD and D3, 16 runs (193 atoms): 766 to 889 s each on 4 vCPUs (AMD EPYC).", "r²SCAN+rVV10 relaxation of the stack in our DFT code, 16 runs (193 atoms): 57 to 166 s each on 16 vCPUs (AMD EPYC, Intel Xeon)."]}